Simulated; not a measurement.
{"property": "capture of carriers at a defect's level", "host": "zinc-blende ZnS", "formula": "ZnS", "space_group": "F-43m", "defect": "Ni on a site of Zn", "symbol": "Ni_Zn", "level": "(0/-1)", "series": ["Capture at the levels of Ni_Zn in zinc-blende ZnS", "Capture at the (0/-1) level of Ni_Zn in zinc-blende ZnS, alone and with a neighbouring defect", "Capture at the (0/-1) level of defects on a site of Zn in zinc-blende ZnS", "Capture at the (0/-1) level of Ni on a cation's site, in several hosts"], "method": "Every value is calculated by DFT, and not measured, in our plane-wave PAW DFT code. Each is under its method's name: the screened hybrid HSE06; DD-r²SCAN, which is r²SCAN with a share of 1/ε∞ = 0.184 of unscreened exact exchange; the middle-range hybrid HISS; or plain r²SCAN, whose gap is too narrow. The cell has 216 sites, on r²SCAN's lattice, with one mean-value k-point and smooth cutoffs centred on 360 eV (HSE06 and HISS) and 480 eV (DD-r²SCAN and r²SCAN). Each charge's start came from a search of many sites, shapes and spins in r²SCAN and HSE06. HSE06 relaxed those starts. To find two states that a downhill path joins, one charge's structure is then given the other charge and relaxed. Each method relaxed both states at those spins, and followed each along the line through the minima, with closed shells kept unpolarised. Lower electronic states were searched for at both minima's structures, and not at the other points. The points take a looser SCF tolerance than the default, which moved a test's energy by under 0.2 meV. Where the carrier leaves its orbital on the defect, the difference of the two curves is extended as a straight line. Levels have Kumagai and Oba's correction (Phys. Rev. B 89, 195205), and count from that method's own band edges. The ions beyond the cell are added, as a second vibration that a point charge displaces, to the relaxation energies, Huang–Rhys factors, light, barriers and cross-sections. Cross-sections follow Alkauskas, Yan and Van de Walle (Phys. Rev. B 90, 075202), on each method's anharmonic curves. All take HSE06's electron–phonon coupling with the bands within 26 meV of the edge, uncorrected for the cell's charge, and a point charge's Sommerfeld factor at HSE06's harmonic mean mass. That analysis is by our own code. There is no spin–orbit coupling, dispersion term, vibrational entropy or narrowing of the gap by vibrations.", "lab_check": {"result": "This kind missed most of the marks that were set before it was compared with measurements. Only its levels passed. The figures are HSE06's, mostly for Si, Ge and GaN, and no gate oxide or silicon nitride was checked.", "levels": "Passed in HSE06 and DD-r²SCAN, and missed in the other two. 55 of 57 were found, and missed by 0.13 eV on average (10% of the gap), and by up to 0.67. DD-r²SCAN's missed by 0.13, HISS's by 0.18 and r²SCAN's by 0.28. Differences within a host missed by 0.14 eV, which is 90% of their mean size, though those over 0.2 eV had the right sign in 93% of pairs. The only three in oxides (Ga₂O₃ and ZnO) were all about 0.4 eV too shallow (34 to 71% of their depth). HSE06's gaps of GaN and AlN are 8% too narrow, and the other hybrids' 5 to 16% too wide. Oxides' gaps may be further off.", "relaxation_energies": "Missed. 20 were too large by 0.17 eV on average (53% of the measured mean), as an offset and not a factor, and the other hybrids' were larger still. In GaN about 0.07 eV of that comes from how the measured ones are defined. Changes within a host were good to 28%, and those over 0.1 eV had the right sign in 96% of pairs. Ten phonon energies were 37% too low, largely as they leave out the ions beyond the cell.", "light": "Missed. All 16 energies were too low, by 0.45 eV on average (17%; DD-r²SCAN's missed by 12% and HISS's by 11%) and by up to 1.3 in ZnO, though changes over 0.2 eV within a host all had the right sign. Ten widths in GaN were within 11% on average, but their order was unreliable.", "cross_sections": "Missed badly. 30 of 44 got a value. The 16 that release under three times their relaxation energy were off by a median factor of 10, and by up to 10⁵. The other 14 were off by a median factor of about 6,000, and by up to 10¹⁰ or more, nearly all too low, as were all 7 at attractive centres.", "barriers": "Missed. The cross-sections' own had a value for only 11, which missed by 0.02 eV on average, or as much as their size. Of the 16 classical barriers on the curves, 8 were under 0.1 eV, and the rest were 0.12 to 2.3 eV. So a high barrier or a small cross-section here doesn't show that the real capture is slow."}, "known_error": "A random sample, of 69 levels of 25 defects, was repeated in HSE06 in a cell about twice as large, at one k-point. In gaps over 2 eV the levels moved by 0.3% of the gap on average, the relaxation energies by 1.5% of their mean and the barriers by 5% of theirs. In narrower gaps those were 1.3%, 7% and 27%, the last mostly in a few cases. Cross-sections typically moved under twofold, but at worst by over 10⁵ (in Ge). By the later, fuller set of those repeats, about one in nine distances between the minima, and one in seven Huang–Rhys factors, moved by 10% or more. Searching 26 crossings in all coordinates changed their barriers by about 20% of their mean, and lowered 5 by over 0.1 eV. In a small cell, VASP's HSE06 repeated 172 sums of the two relaxation energies to 0.3% of their mean in the wider gaps, and to 0.5% in the narrower. In one more it ended in another electronic state, and was 55% higher. A barrier that rests on an extended curve is rough. Searching 47 defects again, with three times the random moves, found a state that was over 0.1 eV lower at 5 of their 154 stable charges (3%), all in oxides.", "definitions": "Q is the mass-weighted distance along the straight line from the higher charge's minimum (x = 0) to the lower's (x = 1). A charge's relaxation energy is its energy at the other's structure above its own minimum. Its phonon energy is from the cell's curvature along Q about that minimum, and its Huang–Rhys factor counts the phonons in its relaxation. A barrier on the curves is the least classical energy at which the two states meet, with the carrier at its band's edge. Tunnelling or a crossing off the line can make a real activation energy far lower, and a repulsive centre's field adds to it. Marcus's is (released − λ)²/4λ, for the mean relaxation energy λ, where the two are within twofold. A capture is inverted if it releases more than the final charge's relaxation energy. Light's energies are vertical ones, between the level and that band's edge. They're given where they lie in the gap and both charges keep the carrier on the defect, and don't show that it glows. A width is at half height, for a Gaussian. It takes one vibration along the line for all those in the cell, and so is narrower than they would give wherever soft and stiff ones both take part. A cross-section is for direct capture by many phonons alone, into one final structure, and is the coefficient over √(3kT/m), with the density-of-states mass. It leaves out capture through excited or hydrogen-like states, other vibrations, Auger capture and light, so a real one can be far larger. The carrier is taken to be in its band, though many oxides trap holes by themselves. A host's atom between the sites, with an empty site beside it, has sometimes just swung aside by about 1 Å, with its bonds whole. A small v is a vacancy.", "band_gap_eV": {"HSE06": 3.38, "DD-r²SCAN": 3.94, "HISS": 3.92, "r²SCAN": 2.71}, "level_above_valence_band_eV": {"HSE06": 2.31, "DD-r²SCAN": 2.78, "HISS": 2.57, "r²SCAN": 1.85}, "distance_between_the_minima_u½Å": {"HSE06": 1.9, "DD-r²SCAN": 1.89, "HISS": 1.75, "r²SCAN": 1.96}, "longest_move_of_an_atom_Å": {"HSE06": 0.09, "DD-r²SCAN": 0.09, "HISS": 0.08, "r²SCAN": 0.1}, "part_of_each_relaxation_energy_from_ions_beyond_the_cell_eV": 0.08, "states": [{"charge": 0, "net_spin_μB": 2, "structure_in_HSE06": "One Ni lies on a 4-fold site of Zn, with 4 S at 2.31 Å.", "relaxation_energy_eV": {"HSE06": 0.26, "DD-r²SCAN": 0.26, "HISS": 0.27, "r²SCAN": 0.25}, "phonon_energy_meV": {"HSE06": 20, "DD-r²SCAN": 20, "HISS": 22, "r²SCAN": 19}, "Huang_Rhys_factor": {"HSE06": 11.0, "DD-r²SCAN": 11.0, "HISS": 10.0, "r²SCAN": 11.0}}, {"charge": -1, "net_spin_μB": 1, "structure_in_HSE06": "One Ni lies on a 4-fold site of Zn, with 4 S at 2.30 to 2.32 Å.", "relaxation_energy_eV": {"HSE06": 0.25, "DD-r²SCAN": 0.26, "HISS": 0.27, "r²SCAN": 0.24}, "phonon_energy_meV": {"HSE06": 20, "DD-r²SCAN": 20, "HISS": 23, "r²SCAN": 19}, "Huang_Rhys_factor": {"HSE06": 10.0, "DD-r²SCAN": 10.0, "HISS": 10.0, "r²SCAN": 10.0}}], "electron_capture": {"reaction": "Ni_Zn(0) + e⁻ → Ni_Zn(-1)", "centre": "neutral", "energy_released_eV": {"HSE06": 1.06, "DD-r²SCAN": 1.15, "HISS": 1.36, "r²SCAN": 0.86}, "Marcus's_barrier_eV": {"HSE06": 0.63, "DD-r²SCAN": 0.76, "HISS": 1.11, "r²SCAN": 0.39}, "emitted_light_eV": {"HSE06": 0.81, "DD-r²SCAN": 0.89, "HISS": 1.09, "r²SCAN": 0.61}, "its_width_at_0_K_eV": {"HSE06": 0.19, "DD-r²SCAN": 0.2, "HISS": 0.2, "r²SCAN": 0.19}, "absorbed_light_that_frees_the_carrier_eV": {"HSE06": 1.32, "DD-r²SCAN": 1.42, "HISS": 1.62, "r²SCAN": 1.1}, "doubts_on_the_cross_section": "In HSE06 the capture releases over three times its relaxation energy, where one vibration gives far too little, and other routes usually take over. The coupling is that of one of several orbitals of nearly the same energy, so the carrier's own may differ.", "direct_multiphonon_cross_section_at_300_K_cm²": {"HSE06": 9.4e-24, "DD-r²SCAN": "under 1e-24", "HISS": "under 1e-24", "r²SCAN": 4e-21}, "in_HSE06": {"coupling_eV_per_u½Å": 0.0025, "coupling_taken_at": "Ni_Zn(-1)", "Sommerfeld_factor_at_300_K": 1.0, "coefficient_at_300_K_cm³_per_s": 2.5e-16, "cross_section_cm²": {"150 K": "under 1e-24", "450 K": 2.9e-22}, "its_activation_energy_near_300_K_eV": 0.21}}, "hole_capture": {"reaction": "Ni_Zn(-1) + h⁺ → Ni_Zn(0)", "centre": "attractive", "energy_released_eV": {"HSE06": 2.31, "DD-r²SCAN": 2.78, "HISS": 2.57, "r²SCAN": 1.85}, "barrier_rests_on_an_extended_curve_in": "HSE06, DD-r²SCAN, HISS and r²SCAN", "barrier_on_the_curves_eV": {"HSE06": "over 2.5", "DD-r²SCAN": "over 2.5", "HISS": "over 2.5", "r²SCAN": "over 2.5"}, "Marcus's_barrier_eV": {"HSE06": "over 2.5", "DD-r²SCAN": "over 2.5", "HISS": "over 2.5", "r²SCAN": "over 2.5"}, "emitted_light_eV": {"HSE06": 2.06, "DD-r²SCAN": 2.52, "HISS": 2.3, "r²SCAN": 1.61}, "its_width_at_0_K_eV": {"HSE06": 0.2, "DD-r²SCAN": 0.2, "HISS": 0.21, "r²SCAN": 0.19}, "absorbed_light_that_frees_the_carrier_eV": {"HSE06": 2.57, "DD-r²SCAN": 3.04, "HISS": 2.83, "r²SCAN": 2.1}, "doubts_on_the_cross_section": "In HSE06 the capture releases over three times its relaxation energy, where one vibration gives far too little, and other routes usually take over. The coupling is that of one of several orbitals of nearly the same energy, so the carrier's own may differ. An attractive centre often captures much faster through its hydrogen-like states.", "direct_multiphonon_cross_section_at_300_K_cm²": {"HSE06": "under 1e-24", "DD-r²SCAN": "under 1e-24", "HISS": "under 1e-24", "r²SCAN": "under 1e-24"}, "in_HSE06": {"coupling_eV_per_u½Å": 0.011, "coupling_taken_at": "Ni_Zn(-1)", "Sommerfeld_factor_at_300_K": 12.0}}, "agreement_between_methods": {"the_level_lies": {"in the gap's upper half": "HSE06, DD-r²SCAN, HISS and r²SCAN"}, "the_lower_barrier_on_the_curves_is": {"the electron's": "HSE06, DD-r²SCAN, HISS and r²SCAN"}, "the_electron's_capture_is": {"inverted": "HSE06, DD-r²SCAN, HISS and r²SCAN"}, "the_hole's_capture_is": {"inverted": "HSE06, DD-r²SCAN, HISS and r²SCAN"}, "range_of_λ_among_the_hybrids_as_percent_of_its_mean": 4}, "atoms_in_HSE06": {"orbital_that_takes_the_carrier": "By Löwdin's projections at x = 0.5 and one k-point, which can make like atoms differ, it has 80% on Ni1 (mostly d), 6% on S1 (mostly p) and 6% on S3 (mostly p), and 0% on the half of the atoms that is furthest from the defect.", "bonds_and_near_distances_that_change_most_Å_from_0_to_-1": ["Zn3–S3 2.342 → 2.290", "Zn7–S1 2.341 → 2.290", "Zn2–S3 2.342 → 2.298", "Zn6–S1 2.342 → 2.298", "Zn4–S2 2.342 → 2.299", "Zn5–S2 2.342 → 2.299"], "columns": "atom | place at x = 0, in Å from the defect's middle | move to x = 1, in Å | moments at x = 0 and 1, in μB | Bader charges likewise", "nearest_atoms": ["Ni1 | 0.00 0.00 0.00 | 0.02 0.09 -0.02 | 1.66 0.94 | 0.94 0.54", "S1 | -1.23 1.38 -1.38 | -0.05 0.00 -0.03 | 0.07 0.01 | -0.96 -0.97", "S2 | 1.38 -1.23 -1.38 | -0.02 -0.02 0.02 | 0.07 0.02 | -0.96 -0.96", "S3 | 1.38 1.38 1.23 | 0.03 0.01 0.05 | 0.07 0.01 | -0.96 -0.97", "S4 | -1.34 -1.34 1.33 | 0.06 0.03 -0.06 | 0.03 0.01 | -1.00 -0.97", "Zn1 | -2.66 0.05 2.66 | 0.05 -0.04 -0.05 | 0.01 0.00 | 0.98 0.97", "Zn2 | 0.06 2.73 2.62 | 0.03 -0.01 -0.01 | 0.01 0.00 | 0.98 0.97", "Zn3 | 2.73 0.06 2.62 | 0.00 0.02 0.01 | 0.01 0.00 | 0.98 0.97", "Zn4 | 2.73 -2.62 -0.06 | -0.02 0.02 -0.01 | 0.01 0.00 | 0.98 0.97", "Zn5 | 0.06 -2.62 -2.73 | 0.01 0.02 0.02 | 0.01 0.00 | 0.98 0.97", "Zn6 | -2.62 2.73 -0.06 | 0.01 -0.01 -0.03 | 0.01 0.00 | 0.98 0.97", "Zn7 | -2.62 0.06 -2.73 | -0.01 0.02 0.00 | 0.01 0.00 | 0.98 0.97"]}, "curves_in_HSE06": {"columns": "x | Q in u½Å | the cell's energy in eV above its own minimum, of Ni_Zn(0) | of Ni_Zn(-1). Brackets mark a point that the curve leaves out, as one charge's electrons are changing their state there or before it, and a dash one that wasn't obtained.", "points": ["-4.05 | -7.70 | 2.590 | 3.892", "-2.94 | -5.58 | 1.391 | 2.431", "-1.90 | -3.61 | 0.593 | 1.352", "-0.90 | -1.72 | 0.137 | 0.598", "0.00 | 0.00 | 0.000 | 0.169", "0.25 | 0.48 | 0.011 | 0.096", "0.50 | 0.95 | 0.043 | 0.043", "0.75 | 1.43 | 0.098 | 0.011", "1.00 | 1.90 | 0.174 | 0.000", "1.90 | 3.61 | (0.536) | 0.146", "2.81 | 5.34 | – | 0.611", "3.71 | 7.06 | – | 1.411", "4.64 | 8.82 | – | 2.595"]}, "host_crystal": {"primitive_cell_Å": ["2.6951 -2.6951 0.0000", "-2.6951 0.0000 -2.6951", "2.6951 2.6951 0.0000"], "supercell_matrix": [[-3, 0, 3], [-3, 0, -3], [-3, -6, -3]], "nearest_image_Å": 16.2, "means_over_directions_in_r²SCAN": {"optical_permittivity": 5.43, "static_permittivity": 8.53, "mean_longitudinal_optical_phonon_meV": 42}, "masses_of_one_band_and_valley_in_HSE06": {"electron": {"density_of_states": 0.2, "harmonic_mean": 0.2}, "hole": {"density_of_states": 1.0, "harmonic_mean": 0.39}}}, "run_times": ["HSE06 relaxation and search for lower electronic states in our DFT code, 3 runs (216 atoms): 58 to 118 s each on one H100.", "HSE06 in our DFT code: both charges' relaxations, the points of both curves, and the searches for lower electronic states (216 atoms): 685 s on one H100.", "HSE06 relaxation of the perfect supercell, and band edges in the primitive cell, in our DFT code (216 atoms): 13 s on one H100.", "HSE06 electron–phonon couplings with the band edges in our DFT code (216 atoms): 312 s on one H100.", "DD-r²SCAN in our DFT code: both charges' relaxations, the points of both curves, and the searches for lower electronic states (216 atoms): 1,096 s on one H100.", "DD-r²SCAN relaxation of the perfect supercell, and band edges in the primitive cell, in our DFT code (216 atoms): 28 s on one H100.", "HISS in our DFT code: both charges' relaxations, the points of both curves, and the searches for lower electronic states (216 atoms): 719 s on one H100.", "HISS relaxation of the perfect supercell, and band edges in the primitive cell, in our DFT code (216 atoms): 23 s on one H100.", "r²SCAN in our DFT code: both charges' relaxations, the points of both curves, and the searches for lower electronic states (216 atoms): 5,564 s on 32 vCPUs (AMD EPYC 9755).", "r²SCAN relaxation of the perfect supercell, and band edges in the primitive cell, in our DFT code (216 atoms): 50 s on 32 vCPUs (AMD EPYC 9755)."]}